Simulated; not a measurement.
{"formula": "CaCu2Al2", "space_group": "I4/mmm", "property": "core-level shift in X-ray photoemission", "of": {"line": "Ca 2p", "reference": "calcium, in space group 225"}, "method": {"name": "r²SCAN without spin–orbit coupling, with a core electron lifted to the Fermi level on one atom in a supercell of 80 atoms, and the valence electrons relaxed (ΔSCF). Our own script subtracts the reference crystal's result", "program": "VASP 6.6.1", "known_error": "In our tests on 43 lines of metals it missed the measured shifts by 0.3 eV on average, and Pd's and Pt's in intermetallics were about 0.6 too high."}, "notes": ["A positive shift is a higher binding energy than the reference's. The initial-state part is from the level's depth in the ground state, and the screening part is positive where the hole is screened less well than in the reference. Satellites, vibrations and surfaces are left out.", "The level's depth is from the crystal's own cell, and the screening part from two runs of the supercell with the same settings, with the hole and without. There the hole's atom is a species of its own, and the others may have softer PAW files.", "The reference was calculated at its measured structure."], "values": {"binding_energy_from_the_fermi_level_eV": 345.09, "binding_energy_shift_eV": -1.11, "initial_state_part_eV": -1.6, "screening_part_eV": 0.49, "counted_from": "the Fermi level", "reference_counted_from": "the Fermi level"}, "structure": {"cell": {"a": 4.196, "c": 20.242}, "sites": [["Ca", "4e", 0, 0, 0.1284], ["Cu", "4d", 0, 0.5, 0.25], ["Cu", "4e", 0, 0, 0.4333], ["Al", "4c", 0, 0.5, 0], ["Al", "4e", 0, 0, 0.3114]], "relaxed_in": "r²SCAN", "starting_structure": "a calculated one from the Alexandria database"}, "ground_state": {"method": "r²SCAN", "program": "our DFT code", "energy_above_hull_meV_per_atom": 65, "magnetic_order": "none"}, "notes_on_the_results": {"notes": ["The remaining notes are on the crystal's structure and ground state.", "Another structure of this formula, one from Alexandria in space group I4/mmm too but with its atoms arranged differently, lies 20 meV per atom below the crystal."]}, "run_times": {"this_property": ["VASP, r²SCAN ground state with its core levels, 2 runs: 11 s (1 atom, 17×17×17 k-mesh) and 1.7 min (10 atoms, 576 k-points) on 16 vCPUs.", "VASP, r²SCAN ΔSCF core-level binding energy from a ground state and a core-hole run, 2 runs: 15 min (27 atoms, 3×3×3 k-mesh) and 41 min (80 atoms, 25 k-points) on 16 vCPUs (AMD EPYC).", "Together these used 15 vCPU-hours.", "Its runs, timed or not, include those on its reference."]}}